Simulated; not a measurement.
{"formula": "Ti2GeSi", "space_group": "P2_1/m", "property": "surface energy and work function", "of": {"face": "(0 1 2)", "termination": "TiGeSi, with Ti at 0.15 Å beneath it as cut"}, "method": {"name": "r²SCAN on a slab", "program": "dft", "known_error": "In our r²SCAN tests, work functions were 0.2 eV too low on average and up to 0.7 (37 faces of 16 crystals), and five elements' mean surface energies within 21% of measurement; compounds' are untested."}, "notes": ["The surface stress is rough: in our test on one face of a metal, it went from 0.8 to 1.9 N/m with the mesh and the thickness.", "The cut breaks 16.0 Ti–Ti (3.14 to 3.40 Å), 12.0 Ti–Ge (2.62 to 2.93 Å), 12.0 Ti–Si (2.56 to 2.74 Å), 2.0 Ge–Ge (2.55 Å) and 2.0 Si–Si (2.40 Å) bonds per nm², for the two new faces together.", "The slab is bare and stoichiometric. A learned potential (PET-OMat) chose its cut and starting positions, from which r²SCAN relaxed it. A reconstruction may have been missed, and no other thickness was tried."], "values": {"surface_energy_J_per_m2": 1.36, "work_function_eV": 4.39, "tensile_surface_stress_averaged_over_directions_N_per_m": 2.3, "outer_atoms_move_out_from_slab_middle_A": {"Ti": -0.21, "Ge": 0.16, "Si": 0.08}}, "structure": {"cell": {"a": 5.04, "b": 3.675, "c": 6.623, "beta": 90.23}, "sites": [["Ti", "2e", 0.126, 0.25, 0.1672], ["Ti", "2e", 0.3637, 0.25, 0.6872], ["Ge", "2e", 0.8379, 0.25, 0.5505], ["Si", "2e", 0.6421, 0.25, 0.043]], "relaxed_in": "r²SCAN", "starting_structure": "an ordered model of a disordered alloy, made by putting other elements into a structure from the Materials Project or the Crystallography Open Database and relaxing it with the learned potential PET-OMat", "slab": {"atoms": 40, "thickness_A": 12.3, "surface_cell": {"a": 5.04, "b": 9.89, "gamma": 90.2}}}, "ground_state": {"method": "r²SCAN", "program": "dft", "energy_above_hull_meV_per_atom": 15, "magnetic_order": "none"}, "run_times": {"this_property": ["The learned potential PET-OMat, first guess at the structure, which DFT may not use (8 atoms): 8 s on 4 vCPUs (AMD EPYC).", "The learned potential PET-OMat, screening and relaxations of candidate slabs, 3 runs (at most 112 atoms): from 24 s (1 face) to 3.0 min (15 faces) on 16 vCPUs, summing to 3.8 min.", "r²SCAN relaxation in a fixed cell, 4 runs (cell with vacuum, 5 steps): from 15 s (16 atoms, 80 k-points) to 49 s (40 atoms, 32 k-points) on 16 vCPUs (AMD EPYC), summing to 1.9 min.", "r²SCAN single point, 7 runs: from 13 s (8 atoms, 1,650 k-points) to 52 s (40 atoms, 66 k-points, cell with vacuum) on 16 vCPUs, summing to 2.7 min.", "Together these used 2.3 vCPU-hours.", "These runs were for 4 cuts of its faces together."]}}